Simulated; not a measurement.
{"formula": "Na6CdI8", "space_group": "Fm-3m", "property": "electric field gradients and quadrupole couplings", "method": {"name": "r²SCAN+rVV10", "program": "dft", "known_error": "In our tests on 74 crystals, 83 quadrupole couplings of various elements lay typically 10% from the measured ones, and within 25% four times in five, though small ones can be far off."}, "notes": ["The gradients are for atoms at rest. Vzz is the tensor's principal value of largest size. A coupling is the size of eQVzz/h, for the isotope's tabulated quadrupole moment Q (Stone, IAEA, INDC(NDS)-0833, 2021). A site's number counts its element's sites in the structure's order.", "Spin–orbit coupling is left out, which can move the gradients at and beside I. In our tests it moved some heavy elements' by next to nothing, and Bi's in Bi₂Se₃ by over half.", "The remaining notes are on the crystal's structure and ground state.", "The gap of a halide in r²SCAN+rVV10 is typically 25 to 35% too narrow, by our tests.", "With spin–orbit coupling a gap in r²SCAN+rVV10 is usually too narrow, so it needn't be nearer the real one than the gap without."], "values": {"sites": {"Na": {"Vzz_1e21_V_per_m2": 0.074, "asymmetry": 0.61, "isotope": "23Na", "quadrupole_coupling_size_MHz": 0.187, "highest_NQR_line_MHz": 0.099}, "Cd": {"Vzz_1e21_V_per_m2": 0.0}, "I1": {"Vzz_1e21_V_per_m2": 0.0}, "I2": {"Vzz_1e21_V_per_m2": 13.8, "asymmetry": 0.0, "Vzz_axis": "along ⟨100⟩ (towards a neighbouring Cd)", "isotope": "127I", "quadrupole_coupling_size_MHz": 230, "highest_NQR_line_MHz": 69.0}}}, "structure": {"cell": {"a": 12.705}, "sites": [["Na", "24d", 0, 0.25, 0.25], ["Cd", "4a", 0, 0, 0], ["I", "8c", 0.25, 0.25, 0.25], ["I", "24e", 0.2386, 0, 0]], "relaxed_in": "r²SCAN+rVV10", "starting_structure": "a calculated one, made by putting other elements into a structure from the Materials Project or the Crystallography Open Database and relaxing it with the learned potential PET-OMat"}, "ground_state": {"method": "r²SCAN+rVV10", "program": "dft", "energy_above_hull_meV_per_atom": 7, "magnetic_order": "none"}, "notes_on_the_results": {"notes": ["By Löwdin's projections, I2's p orbital along the axis of Vzz holds 1.85 electrons, and the two across it 1.91 each on average. These counts move charge from anions to cations, so they compare only between sites with like neighbours, and to about 0.03 electron. In our tests an imbalance of under 0.2 electron followed the gradient poorly."]}, "run_times": {"this_property": ["r²SCAN+rVV10 single point with electric field gradients (15 atoms, 5×5×5 k-mesh): 33 s on 4 vCPUs (Intel Xeon).", "r²SCAN+rVV10 single point (15 atoms, 5×5×5 k-mesh): 38 s on 4 vCPUs (Intel Xeon).", "Together these used 4.7 vCPU-minutes."]}}